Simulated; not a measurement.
{"formula": "NbFe4Cu", "space_group": "F-43m", "property": "plasma frequency and Fermi velocity", "method": {"name": "r²SCAN", "program": "The DFT code and BoltzTraP2 26.3.1", "known_error": "In our tests on 28 metals, its plasma frequencies missed the measured ones by 13% in the median and were mostly too high, most of all in the magnets Fe and FeSn, at 1.7 and 2.6 times the measured."}, "notes": ["BoltzTraP2 interpolated the bands from 220 irreducible k-points. The sums over the Fermi surface are at 300 K, without spin–orbit coupling. The plasma frequency is Drude's, unscreened. All electrons are taken to have one mean free path λ, which isn't calculated. Correlations that make electrons heavier are left out.", "These are the figures of the magnetic order that is given, and can change much with that order.", "The remaining notes are on the crystal's structure and ground state.", "r²SCAN puts the magnetic metals Cr, Fe and Co too low in energy beside many of their compounds, so one that has been made can seem unstable, most of all where that element is among its competing phases.", "r²SCAN can give a metal moments that are too large, or that the real one lacks, and can choose the wrong order."], "values": {"plasma_frequency_eV": 3.31, "rms_fermi_velocity_1e5_m_per_s": 2.2, "resistivity_times_mean_free_path_1e-16_ohm_m2": 12.0, "spin_polarisation_of_current_percent": 6}, "structure": {"cell": {"a": 6.726}, "sites": [["Nb", "4a", 0, 0, 0], ["Fe", "16e", 0.6249, 0.6249, 0.6249], ["Cu", "4c", 0.25, 0.25, 0.25]], "relaxed_in": "r²SCAN", "starting_structure": "a calculated one from the Alexandria database"}, "ground_state": {"method": "r²SCAN", "program": "dft", "energy_above_hull_meV_per_atom": 108, "magnetic_order": "ferrimagnetic"}, "notes_on_the_results": {"notes": ["The mean plasma frequency is 2.42 eV for the majority spin and 2.27 eV for the minority spin, which add in squares. In these sums the two spins have 0.21 and 0.89 states per eV and atom, with root-mean-square velocities of 3.71 and 1.67 × 10⁵ m/s. With one relaxation time, the current's spin polarisation is 6%, in favour of the majority spin."]}, "run_times": {"this_property": ["r²SCAN single point with band energies, 2 runs (6 atoms, 11×11×11 k-mesh, spin-polarised): 19 s (bands at 45 k-points) and 27 s (bands at 104 k-points) on 4 vCPUs (AMD EPYC).", "r²SCAN single point with band energies, 3 runs (6 atoms, 11×11×11 k-mesh, spin-polarised): from 17 s (bands at 220 k-points) to 24 s (bands at 320 k-points) on 16 vCPUs (AMD EPYC), summing to 59 s.", "BoltzTraP2, band interpolation and Boltzmann transport, 3 runs (6 atoms): from 9 s (14 bands, 45 irreducible k-points) to 11 s (15 bands, 220 irreducible k-points) on 4 vCPUs (AMD EPYC), summing to 29 s.", "Together these used 21 vCPU-minutes."]}}